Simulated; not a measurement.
{"formula": "LaRu2Si2", "space_group": "I4/mmm", "property": "relaxed structure and formation energy", "method": {"name": "r²SCAN", "program": "dft", "known_error": "On alloys and other crystals with few anions or none in our tests, it missed measured formation enthalpies by 0.05 eV per atom and volumes by 1.5% on average."}, "notes": ["A learned potential took the relaxation's first steps, and DFT finished it. No distortion of lower symmetry was looked for, except any that an order of spins or orbitals brings, so the crystal may be unstable against one.", "The hull is built from a list of measured and predicted phases of these elements, in the same method. Most of those were relaxed by a learned potential and then loosely by DFT, which in a few left the potential's cell as it was.", "In our tests the cohesive energies of 22 transition metals missed by 0.4 eV per atom on average, and a compound carries its elements' errors in proportion.", "The states at the Fermi level are averaged over about 0.1 eV.", "The formation energy is relative to double hcp La, hcp Ru and diamond Si.", "Our list of phases has no other structure of this formula, so none was compared."], "structure": {"cell": {"a": 4.228, "c": 10.001}, "sites": [["La", "2a", 0, 0, 0], ["Ru", "4d", 0, 0.5, 0.25], ["Si", "4e", 0, 0, 0.3583]], "relaxed_in": "r²SCAN", "before_relaxation": {"source": "a calculated one from the Materials Project", "space_group": "I4/mmm", "cell": {"a": 4.232, "c": 9.982}, "sites": [["La", "2a", 0, 0, 0], ["Ru", "4d", 0, 0.5, 0.25], ["Si", "4e", 0, 0, 0.3587]]}}, "values": {"formation_energy_eV_per_atom": -0.944, "energy_above_hull_meV_per_atom": 0, "cohesive_energy_eV_per_atom": 6.12, "band_gap_eV": 0.0, "states_at_fermi_level_per_eV_per_atom": 0.37, "unenhanced_sommerfeld_coefficient_mJ_per_K2_per_mol_of_atoms": 0.88, "density_g_per_cm3": 7.38, "volume_Å3_per_atom": 17.88, "magnetic_order": "none", "dimensions_of_bonding": 3, "is_polar": false, "nearest_neighbours_Å": {"Ru–Si": 2.38, "La–Ru": 3.27}, "neighbours": {"La": "8 Ru at 3.27 Å and 8 Si at 3.31 Å [2 more Si at 3.58 Å]", "Ru": "4 Si at 2.38 Å, 4 Ru at 2.99 Å and 4 La at 3.27 Å", "Si": "4 Ru at 2.38 Å, 1 Si at 2.83 Å and 4 La at 3.31 Å [1 more La at 3.58 Å]"}, "lowest_mixture_of_other_formulas": [{"formula": "La2Ru5Si4", "space_group": "Fmmm", "share_of_atoms": 0.733, "formation_energy_eV_per_atom": -0.822, "structure_is_from": "Alexandria"}, {"formula": "LaRuSi2", "space_group": "P2_1/m", "share_of_atoms": 0.267, "formation_energy_eV_per_atom": -0.882, "structure_is_from": "the Materials Project"}], "energy_above_that_mixture_meV_per_atom": -106}, "measured": ["Measured at an unlisted temperature: a = 4.220 Å and c = 9.951 Å (Hiebl et al., Journal of Magnetism and Magnetic Materials 37, 287, 1983; COD 1538187). The relaxed volume is 0.9% larger. Only the cell is compared, since that entry's coordinates are uncertain.", "The measured Debye temperature is 320 K, from the heat capacity, on a polycrystal (quoted by Fisher et al., Journal of Low Temperature Physics, 1990).", "Measured: Sommerfeld coefficient 1.3 mJ/(K²·mol of atoms) (ThCr2Si2 type).", "Measured: band gap 0 eV (ThCr2Si2 type, a metal, no gap)."], "notes_on_the_results": {"notes": ["The relaxed crystal is itself among the listed phases, one from the Materials Project, and the Materials Project or the COD lists a sample in its space group.", "No lower state came from starting with parallel spins."]}, "run_times": {"relaxation_and_ground_state": ["r²SCAN single point, 5 runs (5 atoms): from 5 s (400 k-points, light settings) to 23 s (400 k-points, spin-polarised, light settings) on 4 vCPUs, summing to 63 s.", "r²SCAN relaxation (5 atoms, 400 k-points, 5 steps): 28 s on 4 vCPUs (Intel Xeon).", "r²SCAN single point with band energies (5 atoms, 512 k-points, bands at 210 k-points): 11 s on 4 vCPUs (AMD EPYC).", "Together these used 6.8 vCPU-minutes."]}}